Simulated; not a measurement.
{"reaction": "RhF2 → RhF + F", "what": "Loss of F from rhodium difluoride as a radical, in the gas", "about": "Each species is calculated as one uncharged molecule in vacuum, in its lowest form found, whatever its form in a real solid, liquid or vapour. Molecules are chosen to fill series, and some have never been made.", "series": ["Loss of F from MF2 as a radical, in the gas", "Loss of X from RhX2 as a radical, in the gas", "Loss of F from RhFₙ as a radical, in the gas"], "method": {"program": "The DFT code, in Gaussian basis sets, with all electrons and scalar relativity (X2C).", "structures": "Shapes, conformers and spins were searched with the learned potential OrbMol-v2. The lowest few of each spin were then relaxed in PBE0-D3(BJ), which also gave the harmonic vibrations. That used x2c-TZVPPall on C and H, and the energies' basis on other atoms.", "energies": "Single points on those structures, each with a search for lower electronic states, in x2c-TZVPPall (quadruple zeta from K on) with added diffuse functions, and with no counterpoise correction. Open shells are unrestricted, and so is a singlet where that lowers it. Each species has the spin that is lowest in ωB97M-V, which is the main method. ωB97M(2) is a double hybrid. Its second-order term can fail badly for a partly filled d shell, above all in the first row.", "CCSD(T)": "On restricted Hartree–Fock orbitals, in x2c-TZVPPall, plus MP2's change on going to x2c-QZVPPall with added diffuse functions. Hf to Hg instead have cc-pwCVTZ-PP and cc-pwCVQZ-PP, with core potentials. The valence is correlated, with any shells just under it, and the rest is frozen. It isn't extrapolated to a complete basis. Where CCSD(T)'s reference wasn't Hartree–Fock's lowest determinant, both runs of MP2 kept that reference, by maximum overlap. ", "thermal_terms": "An ideal gas at 1 bar, of rigid rotors with PBE0-D3(BJ)'s unscaled harmonic vibrations. The entropy of modes under about 100 cm⁻¹ is damped by Grimme's formula. Only one conformer counts, so entropies and free energies of floppy molecules are rough. All the methods share these terms, and the spin–orbit shift.", "charges_and_bond_orders": "Intrinsic charges and spin populations come from the DFT code's own form of intrinsic atomic orbitals, and bond orders are Wiberg–Mayer indices in similar orbitals.", "spin_orbit_coupling": "Its shift is that of self-consistent two-component PBE0, in a triple-zeta basis with spin–orbit core potentials on heavy atoms. A light degenerate radical has its first-order lowering instead, and a free F, Cl or Br atom has its hydride's shift plus that lowering (an atom's from the DFT code's built-in PBE atom)."}, "check_against_measurements": "This reaction counts as unchecked, as the check had too few cases like it. On 30 measured transition metals' bond enthalpies (nearly all to F, Cl or methyl, and none of them to Zr or Hf), ωB97M-V is off by a mean of 18 kJ/mol (4.8%), and passes the marks that were set beforehand.", "check_of_the_search": "Of 139 random reactions that were searched again, with 2.5 times the effort and other random starts, 0 of 263 species and 2 of 32 saddles came out over 4 kJ/mol lower. The largest fall in a barrier was 41 kJ/mol (13%). The reaction enthalpies moved by a mean of 0.1 kJ/mol (0.04%). That leaves out 1 whose repeat hadn't ended.", "doubts": ["RhF has a degenerate ground state, whose spin–orbit lowering (about 14 kJ/mol to first order) is treated only roughly, and may be missed in part or wholly. Every method shares that error.", "Some of these results are doubtful; see the notes after them."], "products_less_reactants": {"enthalpy_at_298_K_kJ_per_mol": {"ωB97M-V": 421.3, "PBE0-D3(BJ)": 429.4, "r²SCAN-D4": 451.4, "ωB97M(2)": 432.5, "CCSD(T)": 434.2}, "agreement": "The 5 values agree on its sign. They span 30 kJ/mol, or 7% of ωB97M-V's.", "its_parts_kJ_per_mol": {"ωB97M-V electronic energy": 429.5, "spin–orbit shift": -4.7, "PBE0-D3(BJ) zero-point energy": -6.5, "heating to 298 K": 3.0}, "PBE0-D3(BJ)_entropy_at_298_K_J_per_mol_K": 128, "ωB97M-V_Gibbs_energy_at_1_bar_kJ_per_mol": {"298 K": 383, "500 K": 357, "700 K": 330}, "D3(BJ)_dispersion's_part_of_PBE0's_value_kJ_per_mol": 1.2}, "the_broken_bond_in_PBE0-D3(BJ)": {"ligand": "F", "distances_Å": {"Rh–F": 1.838}, "bond_order": 0.71, "relaxed_force_constant_N_per_m": 419, "ligand's_intrinsic_charge_e": -0.56, "ligand's_Bader_charge_e": -0.6, "electronic_energy_to_part_the_unrelaxed_fragments_kJ_per_mol": 444, "their_relaxation_afterwards_kJ_per_mol": {"the rest": -6, "the ligand": 0}}, "ceilings_on_the_rate": {"method": "A rough ceiling, as no path was searched: the equilibrium constant, times the rate at which the two products would rejoin if every collision of hard spheres 5 Å across did so, and at most kT/h. A barrier to rejoining, a change of spin or the need to line up makes the real rate lower, perhaps by powers of ten. It's the forward rate alone, in the high-pressure limit, so a small molecule at a reactor's pressure can be far slower, and a surface far faster. The rates aren't checked against measurements, and an error of 10 kJ/mol changes one 8-fold at 300 °C. The methods share their entropies, whose error can be tenfold too, and isn't in the spread.", "200 °C": {"log10_of_the_rate_per_s": {"ωB97M-V": -29.8, "PBE0-D3(BJ)": -30.7, "r²SCAN-D4": -33.1, "ωB97M(2)": -31.0, "CCSD(T)": -31.2}, "spread_across_methods_in_powers_of_ten": 3.3, "in_ωB97M-V": {"set_by": "the products' parting", "ΔH_kJ_per_mol": 422, "log10_of_the_prefactor_of_exp(−ΔH/RT)_per_s": 16.8}}, "300 °C": {"log10_of_the_rate_per_s": {"ωB97M-V": -21.7, "PBE0-D3(BJ)": -22.4, "r²SCAN-D4": -24.4, "ωB97M(2)": -22.7, "CCSD(T)": -22.9}, "spread_across_methods_in_powers_of_ten": 2.7, "in_ωB97M-V": {"set_by": "the products' parting", "ΔH_kJ_per_mol": 422, "log10_of_the_prefactor_of_exp(−ΔH/RT)_per_s": 16.8}}, "400 °C": {"log10_of_the_rate_per_s": {"ωB97M-V": -16.0, "PBE0-D3(BJ)": -16.6, "r²SCAN-D4": -18.3, "ωB97M(2)": -16.9, "CCSD(T)": -17.0}, "spread_across_methods_in_powers_of_ten": 2.3, "in_ωB97M-V": {"set_by": "the products' parting", "ΔH_kJ_per_mol": 423, "log10_of_the_prefactor_of_exp(−ΔH/RT)_per_s": 16.8}}}, "species": [{"species": "RhF2", "name": "rhodium difluoride", "formula": "F2Rh", "spin": "quartet", "⟨S²⟩_in_ωB97M-V": 3.756, "spins_tried": ["doublet", "quartet"], "electronic_energies_of_other_low_spins_over_this_one_kJ_per_mol": {"broken-symmetry doublet (a mixture of spins, with ⟨S²⟩ = 1.62 in ωB97M-V)": {"ωB97M-V": 46.7, "PBE0-D3(BJ)": 38.5, "r²SCAN-D4": 21.8, "ωB97M(2)": 49.8}}, "starts_relaxed": {"by the learned potential": 18, "by DFT, until clearly higher": 6}, "in_PBE0-D3(BJ)": {"bonds_to_the_centre": [{"ligand": "F", "count": 2, "distances_Å": {"Rh–F": 1.838}, "bond_order": 0.71, "relaxed_force_constant_N_per_m": 419, "ligand's_intrinsic_charge_e": -0.56}], "angles_degrees": {"F–Rh–F": [180]}, "centre's_charge_e": {"intrinsic": 1.11, "Bader": 1.21}, "centre's_intrinsic_spin_population": 2.53, "dipole_moment_D": 0.0, "highest_filled_level_eV": -8.4, "orbital_gap_eV": 4.02, "zero_point_energy_kJ_per_mol": 9.7, "entropy_at_298_K_J_per_mol_K": 271, "strongest_harmonic_infrared_bands_[cm⁻¹,km/mol]": [[149, 30], [703, 255]], "atoms_Å": "Rh 0.000 0.000 0.000; F 1.719 -0.159 0.631; F -1.719 0.159 -0.631"}}, {"species": "RhF", "name": "rhodium monofluoride", "formula": "FRh", "spin": "triplet", "⟨S²⟩_in_ωB97M-V": 2.003, "spins_tried": ["singlet", "triplet", "quintet"], "electronic_energies_of_other_low_spins_over_this_one_kJ_per_mol": {"broken-symmetry singlet (a mixture of spins, with ⟨S²⟩ = 0.73 in ωB97M-V)": {"ωB97M-V": 18.3, "PBE0-D3(BJ)": 19.2, "r²SCAN-D4": 26.8, "ωB97M(2)": 18.4}}, "starts_relaxed": {"by the learned potential": 30, "by DFT, until clearly higher": 3}, "in_PBE0-D3(BJ)": {"bonds_to_the_centre": [{"ligand": "F", "count": 1, "distances_Å": {"Rh–F": 1.936}, "bond_order": 0.6, "relaxed_force_constant_N_per_m": 281, "ligand's_intrinsic_charge_e": -0.67}], "centre's_charge_e": {"intrinsic": 0.67, "Bader": 0.67}, "centre's_intrinsic_spin_population": 1.95, "dipole_moment_D": 4.77, "highest_filled_level_eV": -6.67, "orbital_gap_eV": 3.68, "zero_point_energy_kJ_per_mol": 3.3, "entropy_at_298_K_J_per_mol_K": 240, "strongest_harmonic_infrared_bands_[cm⁻¹,km/mol]": [[545, 87]], "atoms_Å": "Rh 0.000 0.000 0.000; F -1.271 -1.410 -0.377"}}, {"species": "F", "name": "fluorine atom", "formula": "F", "smiles": "[F]", "spin": "doublet", "⟨S²⟩_in_ωB97M-V": 0.752}], "notes_on_the_results": {"doubts": ["The DFT code warned of RhF2 in CCSD(T) (reference not lowest), so that method's value is less sure.", "The DFT code warned of RhF in ωB97M-V (unstable start), so that method's value is less sure.", "The DFT code warned of RhF in ωB97M(2) (unstable start), so that method's value is less sure.", "The DFT code warned of RhF in r²SCAN-D4 (unstable start), so that method's value is less sure."]}, "run_times": ["search over shapes, conformers and spins, with the learned potential OrbMol-v2, 2 runs (2 to 3 atoms): 12 to 13 s each on 4 vCPUs (AMD EPYC, Intel Xeon).", "PBE0-D3(BJ) relaxations and vibrations, in the DFT code, 3 runs (1 to 3 atoms): 4 to 348 s each on 4 vCPUs (AMD EPYC).", "single points in four functionals, with PBE0's charges and bond orders, in the DFT code, 5 runs (1 to 3 atoms): 3 to 105 s each on 4 vCPUs (AMD EPYC).", "PBE0 single points without and with spin–orbit coupling, in the DFT code, 3 runs (2 to 3 atoms): 3 to 17 s each on 4 vCPUs (AMD EPYC).", "CCSD(T) in a triple-zeta basis, and MP2 in a quadruple-zeta one, in the DFT code, 4 runs (1 to 3 atoms): 4 to 67 s each on 4 vCPUs (AMD EPYC).", "PBE0-D3(BJ) single points of the two unrelaxed fragments, in the DFT code (2 atoms): 6 s on 4 vCPUs (AMD EPYC)."]}